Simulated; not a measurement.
{"formula": "TaRh2Cu", "space_group": "Fm-3m", "property": "orbital make-up of the electronic states", "method": {"name": "r²SCAN, with Löwdin's projections of the states", "program": "our DFT code", "known_error": "In our tests on 61 crystals, our DFT code and VASP agreed within 0.05 eV on a centre and 1 point on a share nine times in ten, but another choice of orbitals often changes a share by 10 to 60% of itself, and typically moves a centre by 0.1 eV, or by 0.3 for an early metal's d and 0.7 for a metal's p."}, "notes": ["Our DFT code projects the states on free atoms' orbitals, made orthogonal by Löwdin's method, and our own script averages over energy, so counts and shares are approximate.", "A shell's centre is the mean energy of the middle 80% of its filled states, over all its element's atoms, and its marks are the means around their 10% and 90% points. Its count includes its share of the bonds, so a formally empty shell has one too.", "Energies are from the Fermi level, and states are counted down to −12 eV, or −17 for Ta 5d. A shell may have gaps between its marks, so its centre is a mean and needn't be a level. Weight in a distant band can pull a mark far out, and the centre too.", "Densities of states are of both spins, and are converged to about 5%, except beside narrow peaks and in dips. Those at the Fermi level are averaged over about 0.1 eV, so beside a steep edge they take in its tail.", "The rest of the states lies in shells that aren't named, such as most elements' outer s, or in no orbital, as between the atoms. Most metals' empty p shells aren't projected on, so their neighbours' counts and shares take in part of that weight.", "These states are calculated without spin–orbit coupling, which would split Ta 5d."], "structure": {"cell": {"a": 6.095}, "sites": [["Ta", "4a", 0, 0, 0], ["Rh", "8c", 0.25, 0.25, 0.25], ["Cu", "4b", 0.5, 0.5, 0.5]], "relaxed_in": "r²SCAN", "starting_structure": "a calculated one from the Alexandria database"}, "values": {"filled_shells": {"Ta 5d": {"electrons_per_atom": 3.7, "centre_eV": -3.74, "lower_mark_eV": -5.7, "upper_mark_eV": -1.1}, "Rh 4d": {"electrons_per_atom": 8.3, "centre_eV": -3.42, "lower_mark_eV": -5.4, "upper_mark_eV": -1.4}, "Cu 3d": {"electrons_per_atom": 9.7, "centre_eV": -2.74, "lower_mark_eV": -4.5, "upper_mark_eV": -1.5}}, "states_at_the_fermi_level_per_eV_per_atom": 0.23, "mean_states_per_eV_per_atom_in_ranges_from_the_fermi_level": {"−1.5 to 0 eV": 0.64, "−0.3 to 0 eV": 0.13, "0 to 0.3 eV": 0.36, "0 to 1.5 eV": 0.67}, "shares_at_the_fermi_level_percent": {"Rh 4d": 43, "Ta 5d": 35, "Cu 3d": 4, "the rest": 17}, "states_at_the_fermi_level_per_eV_per_atom_of_its_element": {"Ta 5d": 0.33, "Rh 4d": 0.2, "Cu 3d": 0.037}}, "ground_state": {"method": "r²SCAN", "program": "our DFT code", "energy_above_hull_meV_per_atom": 0, "magnetic_order": "none"}, "notes_on_the_results": {"notes": ["Within 1.5 eV of the Fermi level the density of states, per eV and atom and averaged over about 0.1 eV, is highest (1.57) at −1.00 eV. It stays above half of that from −2.33 to −0.83 eV, which reaches beyond those 1.5 eV. Within 1.5 eV of the Fermi level it is lowest (0.11) at −0.25 eV.", "The remaining notes are on the crystal's structure and ground state.", "The crystal's relaxation began in space group I4/mmm with 4 atoms in the primitive cell, and ended within 0.03 Å of the higher symmetry of space group Fm-3m."]}, "run_times": {"this_property": ["Our DFT code, r²SCAN single point with density of states (4 atoms, 12×12×12 k-mesh, 22×22×22 k-mesh for the density of states): 82 s on 4 vCPUs (Intel Xeon)."]}}